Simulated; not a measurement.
{"material": "amorphous Ga₂O₃", "defect": "Zn in place of Ga", "method": "These results are calculated by density functional theory, in the hybrid HSE06 unless a key names another functional. The film is modelled by 6 periodic cells, with no surface, which were chosen from 8 for a low energy and a wide gap. First the learned potential PET-MAD-S 1.6 quenched them from the melt at about 50 K/ps, with springs to keep hot anions from pairing. r²SCAN then aged each by keeping whichever of over 100 local disturbances lowered it, and r²SCAN+rVV10 relaxed it to zero stress. Plain r²SCAN then relaxed its atoms once more. Each site is a random Ga atom of a cell. The film only relaxes about the defect, and isn't melted or annealed with it, so an impurity that was there during growth may be bonded otherwise. Our plane-wave PAW DFT code relaxed each charge at fixed volume and spin, first in r²SCAN (500 eV) from distorted starts and from the neighbouring charges' structures, and then in HSE06 (450 eV) from the best of those, at the k-point (¼, ¼, ¼), with Γ too for the band edges. Spin–orbit coupling and zero-point motion are left out. Charged cells have Kumagai and Oba's correction, and vertical levels that of Gake et al., both in our own code, with the film's dielectric constants from perturbation theory in r²SCAN, at Γ in one to three of its cells.", "known_error": "In our tests, mostly on vacancies, H and main-group guests in oxides and nitrides, a site's thermodynamic level in HSE06 moved by 0.05 eV in VASP at the same structures (root mean square), by 0.2 in a cell four times as large, and by 0.2 with 60% more starts, which moved a mean of six sites by 0.1. Most hardly moved, and a few by 1 eV or more. Those starts moved HSE06's vertical levels by 0.4 eV, and formation energies in both HSE06 and r²SCAN by 0.2, apart from two sites in Si₃N₄. Where we compared them, HSE06's gaps of such cells lay from about 1.5 eV under measured ones (SiO₂ and AlN) to about 1 over (Nb₂O₅), so whether a level near an edge is in a real film's gap isn't settled.", "check_against_measurements": "In HSE06, eleven vertical levels in amorphous oxides were 0.9 eV from measured absorption, photoemission and detrapping energies (root mean square), which misses our bar of 0.6, though an absorption also has the attraction that these leave out. The error in a change was 1.2 eV, against 2.1 for predicting none. HSE06's thermodynamic levels in two silicate glasses failed against redox potentials in melts: under 80% of pairs were in order, and changes were worse than predicting none. A melt compensates each charge and these cells don't, and the errors follow the defect's charge, by about 1 eV for each unit.", "definitions": "A level is the Fermi level at which two relaxed charges are equal in energy, whatever barrier lies between them. A vertical level keeps the atoms of its first charge, and has no attraction between electron and hole. Each method's edges are its own highest filled and lowest empty levels of the same cell with nothing added. They can be tail states, and they and the film's own traps can lie on the miscoordinated atoms that a fast quench leaves. U is the level at which a charge gains an electron less that at which it loses one. It is given only at sites where every carrier is on or beside the defect, and the spin on the Zn changes in both steps with no bond between anions made or broken, so its mean needn't be the difference of the mean levels. A carrier counts as spread if under about half of it lies in a sphere of 15 atoms' volume. So small a cell can't hold a shallow, hydrogen-like state. A state with no unpaired electron is spin-restricted. Each method has its own state of each charge, which is the lowest that it found, except that one with a spread carrier has to be 0.7 eV lower to count, and one with a carrier trapped elsewhere 0.5 eV. Charges that weren't tried can be lower, as the film itself can trap further carriers. A bond is any contact within 0.45 Å of the covalent radii's sum that no third atom bridges at over 80°. Formation energies have the Fermi level at the method's own valence edge, and exchange atoms with hcp Zn and α-Ga. They leave out what the glass itself gained, where undoing the defect shows a gain. If the Zn held all the change, its formal valence would be the charge plus 3. An atom's spin or share is that in its Voronoi cell.", "charges_tried": ["0", "−1"], "site": "4 of 6", "place_angstrom": [9.38, 9.26, 2.07], "bonds_of_the_Ga_that_was_there_in_r2scan": "O at 1.87, O at 1.89, O at 1.92, O at 1.96 Å", "the_host_cells_atoms_by_number_of_bonds_in_r2scan": {"Ga": {"4": 15, "5": 23, "6": 4}, "O": {"3": 53, "4": 10}}, "structure_before_relaxing_made_from_the_r2scan_host": {"lattice_angstrom": [[10.569, -0.073, -0.268], [-0.071, 10.594, 0.08], [-0.266, 0.076, 10.57]], "positions_angstrom": {"Ga1": [5.75, 8.42, 4.75], "Ga2": [0.6, 3.63, 4.98], "Ga3": [1.84, 9.27, 3.07], "Ga4": [3.6, 7.51, 6.93], "Ga5": [6.19, 9.57, 7.2], "Ga6": [1.08, 9.78, 0.24], "Ga7": [5.06, 2.81, 3.34], "Ga8": [3.12, 1.49, 0.92], "Ga9": [7.86, 6.61, 6.37], "Ga10": [5.91, 2.19, 6.37], "Ga11": [7.28, 0.48, 4.23], "Ga12": [10.01, 6.97, 4.43], "Ga13": [1.47, 3.83, 9.96], "Ga14": [7.93, 7.07, 0.19], "Ga15": [7.8, 3.69, 4.24], "Ga16": [5.35, 0.47, 9.79], "Ga17": [3.54, 5.74, 9.87], "Ga18": [9.54, 4.31, 1.7], "Ga19": [6.12, 4.52, 1.06], "Ga20": [9.98, 2.07, 9.99], "Ga21": [9.15, 9.82, 6.56], "Ga22": [0.94, 1.61, 7.55], "Ga23": [0.95, 8.21, 8.66], "Ga24": [3.84, 2.69, 8.31], "Ga25": [8.58, 10.05, 9.67], "Ga26": [7.16, 2.46, 9.34], "Ga27": [0.76, 6.53, 0.89], "Ga28": [4.34, 7.13, 2.34], "Ga29": [9.33, 5.62, 9.03], "Ga30": [4.71, 10.16, 2.38], "Ga31": [2.49, 4.43, 2.23], "Ga32": [7.83, 1.65, 1.48], "Ga33": [2.11, 6.01, 4.49], "Ga34": [7.45, 6.41, 3.06], "Ga35": [10.12, 1.03, 3.78], "Ga36": [4.97, 4.96, 5.73], "Ga37": [6.31, 5.44, 8.51], "Ga38": [8.95, 3.47, 7.28], "Ga39": [2.84, 1.27, 5.24], "Ga40": [1.12, 9.18, 5.79], "Ga41": [4.0, 8.6, 9.93], "O42": [0.43, -0.04, 6.88], "O43": [8.92, 7.64, 2.99], "O44": [-0.41, 0.32, 0.46], "O45": [7.54, 6.81, 8.97], "O46": [5.89, 4.25, 4.35], "O47": [6.12, 6.02, 6.78], "O48": [4.56, 4.07, 2.01], "O49": [2.29, 5.37, 0.38], "O50": [9.59, 3.0, 3.75], "O51": [5.73, 6.98, 3.63], "O52": [3.86, 1.63, 9.93], "O53": [7.19, 0.71, 10.33], "O54": [4.38, 1.34, 2.3], "O55": [2.17, 10.56, 1.52], "O56": [2.04, 2.95, 1.13], "O57": [0.43, 5.53, 5.16], "O58": [4.7, 8.76, 6.19], "O59": [2.31, 4.08, 4.12], "O60": [7.86, 4.58, 2.51], "O61": [4.3, 7.1, 0.54], "O62": [6.68, 6.37, 1.3], "O63": [6.91, 2.1, 3.29], "O64": [10.26, 9.3, 9.02], "O65": [3.53, 6.12, 5.72], "O66": [3.68, 8.76, 2.95], "O67": [2.22, 9.07, 9.74], "O68": [0.75, 8.31, 1.51], "O69": [6.37, 0.44, 5.93], "O70": [5.17, 9.58, 8.74], "O71": [8.52, 0.3, 2.54], "O72": [7.92, 9.82, 7.95], "O73": [8.43, 8.77, 0.51], "O74": [5.74, 1.76, 8.3], "O75": [0.14, 10.06, 3.44], "O76": [9.33, 5.82, 0.39], "O77": [2.75, 1.69, 7.1], "O78": [1.07, 1.89, 9.39], "O79": [8.8, 1.91, 8.52], "O80": [5.22, 4.94, 9.88], "O81": [4.89, 3.67, 7.04], "O82": [0.3, 6.75, 9.53], "O83": [6.77, 2.88, 0.52], "O84": [4.49, 2.01, 4.93], "O85": [3.97, 7.07, 8.64], "O86": [7.25, 8.35, 5.93], "O87": [0.05, 3.09, 6.8], "O88": [1.87, 8.08, 7.09], "O89": [2.86, 4.19, 8.85], "O90": [5.04, 9.78, 0.63], "O91": [2.44, 10.11, 4.85], "O92": [8.91, 0.4, 5.08], "O93": [0.57, 5.19, 2.26], "O94": [6.11, 9.78, 3.55], "O95": [9.38, 2.64, 0.97], "O96": [9.92, 8.24, 5.85], "O97": [7.6, 4.12, 8.68], "O98": [9.11, 5.48, 7.18], "O99": [8.26, 5.86, 4.7], "O100": [1.15, 1.82, 4.69], "O101": [10.25, 3.99, 9.39], "O102": [7.62, 3.04, 6.01], "O103": [1.25, 7.81, 4.33], "O104": [2.91, 6.18, 2.83], "Zn105": [9.38, 9.26, 2.07]}}, "gap_in_hse06_ev": 3.67, "gap_in_r2scan_ev": 2.52, "levels": [{"charges": "0/−1", "above_valence_edge_in_hse06_ev": 1.12, "below_conduction_edge_in_hse06_ev": 2.56, "above_valence_edge_in_r2scan_ev": 0.45, "notes_on_hse06": ["Here a carrier lies mainly on the film's atoms beyond the defect's first neighbours at charge 0, in a trap that the film has anyway or that the defect made."]}], "states_in_hse06": [{"charge": "0", "unpaired_electrons": 1, "carriers": "some trapped elsewhere in the film", "lowest_of_the_charges_tried_at_fermi_levels": "below 1.12 eV", "formation_energy_in_r2scan_ev": 2.54, "bonds_of_the_added_Zn": "O at 1.96, O at 1.98, O at 1.99, O at 2.03 Å", "atoms_with_most_spin": [{"atom": "O64", "spin": 0.64, "from_the_added_atom_angstrom": 3.9, "bonds": "Ga at 1.86, Ga at 2.07, Ga at 2.21 Å"}, {"atom": "O82", "spin": 0.31, "from_the_added_atom_angstrom": 4.7, "bonds": "Ga at 1.86, Ga at 1.93, Ga at 2.04 Å"}], "other_minima": [{"uncorrected_energy_over_this_in_hse06_ev": 0.12, "unpaired_electrons": 1}], "unpaired_electrons_tried_in_either_method": [1], "starts": {"HSE06": 3, "r²SCAN": 9}, "largest_force_ev_per_angstrom": 0.034, "relaxed_positions_of_atoms_that_moved_over_0.15_angstrom": {"Ga18": [9.61, 4.17, 1.88], "Ga23": [1.1, 8.24, 8.56], "Ga25": [8.39, 10.02, 9.76], "O42": [0.4, -0.13, 7.02], "O43": [8.95, 7.44, 3.0], "O44": [-0.36, 0.26, 0.13], "O64": [10.16, 8.88, 9.11], "O68": [0.9, 8.25, 1.52], "O71": [8.63, 0.46, 2.59], "O75": [0.18, 9.96, 3.66], "O85": [3.82, 7.15, 8.63], "O99": [8.2, 5.73, 4.73], "Zn105": [9.28, 9.2, 2.23]}}, {"charge": "−1", "unpaired_electrons": 0, "lowest_of_the_charges_tried_at_fermi_levels": "above 1.12 eV", "formation_energy_in_r2scan_ev": 2.99, "correction_included_in_hse06_ev": 0.18, "bonds_of_the_added_Zn": "O at 1.98, O at 1.99, O at 1.99, O at 2.04 Å", "unpaired_electrons_tried_in_either_method": [0], "starts": {"HSE06": 1, "r²SCAN": 7}, "largest_force_ev_per_angstrom": 0.012, "relaxed_positions_of_atoms_that_moved_over_0.15_angstrom": {"O43": [8.94, 7.47, 3.0], "O68": [0.89, 8.28, 1.49], "O71": [8.58, 0.45, 2.61], "O75": [0.17, 10.0, 3.63]}}]}